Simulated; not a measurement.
{"material": "amorphous Al₀.₈Ti₀.₂O₁.₆ on monolayer MoSe₂", "family": "amorphous insulators on monolayer channels", "design": {"channel": "MoSe2", "host": "Al", "guest": "Ti", "share": 0.2, "nitrogen": 0}, "what": "one periodic stack of amorphous Al₀.₈Ti₀.₂O₁.₆ and monolayer MoSe₂, with two interfaces", "formula": "Al44Mo12Ti11H8O92Se24", "method": "A stack is periodic, with one perfect trigonal prismatic sheet of 12 formula units between the two faces of a film of the insulator. The film was melted and quenched alone by the learned potential PET-MAD, with every mass set to 25 u, and four hydrogens on each face, which extra anions balance (two H₂O in an oxide). Restraints kept it within 21 Å, the anions apart, and each hydrogen on an anion near its face. That potential, with D3's dispersion, laid the sheet on the film and set the stack's height. Then r²SCAN+rVV10 relaxed its atoms for up to about eight steps at Γ, and r²SCAN at one other k-point lined up the sheet and the film's middle by the potentials at their atoms. The insulator's edges are medians over 6 cells of the glass alone, which PET-MAD quenched and r²SCAN relaxed. They are from PBE0 with 1/ε∞ of exact exchange, in one snapshot of PET-MAD's zero-point and 300 K vibrations. The sheet is cut from the 2H crystal, as r²SCAN+rVV10 relaxes that. Its edges are the free sheet's in HSE06, each moved as spin–orbit coupling moves r²SCAN's. The code is our DFT code, but for the crystal, the spin–orbit shifts and the glass's ε∞, which are VASP's.", "check_against_measurements": {"summary": "This method failed its check, against 20 barriers for holes by photoemission on MoS₂ and WS₂ of one or more layers. A change of insulator was 1.31 eV off (root mean square), where 0.5 was allowed and predicting no change gives 1.28. The values were 1.0 eV off, and the worst, one each of TiO₂ and ZnO, 2.5 eV. Three changes of channel on silica were 0.95 eV off, against 0.57. Six conduction edges by internal photoemission were from 0.4 eV too low to 1.4 eV too high. These figures are from before hydrogen was tethered to the anions in the melt. The channel's gap, which the barrier for electrons subtracts, is unchecked, as are the density, the permittivity and the bonds.", "properties": {}}, "caveats": ["The barriers rest on the dipoles of the film's faces, which the potential and the assumed amount of hydrogen set, and the standard errors leave that out. The potential feels no long-range field, and nothing keeps a film unpolarised. So a stack's barriers are for the film's middle, between faces whose own can differ by 2 eV. An insulator that is grown on a sheet may meet it quite differently, and its screening of the sheet's gap isn't included.", "A stack has a gap if r²SCAN gives it over 0.3 eV at its one k-point. The others are averaged in, and the mean is unsound if they are the majority.", "By our own rule, a cell is partly crystallised if its cations' strongest Bragg peak is over half a perfect crystal's. Glassy ones have 0.15 to 0.4 of it, and some lie between.", "The hybrid's gaps of these glasses can miss those of real films by about 2 eV either way. Silica's is 9.9 eV against a measured 8.9 (Afanas'ev and Stesmans, 2000).", "The quick quench leaves defects in some films, such as molecules of water, or silicon with under four anions."], "this_stack": {"electron_barrier_ev": 0.479, "hole_barrier_ev": 4.031, "r2scan_gap_at_one_k_point_ev": 0.679}, "mean_of_all_stacks": {"electron_barrier_ev": 1.258, "hole_barrier_ev": 3.256, "percent_with_a_gap": 100.0}, "partly_crystallised": false, "strongest_bragg_peak_of_the_cations": 0.271, "closest_pair_across_without_hydrogen": {"atoms": "Se–O", "angstrom": 2.84}, "hydrogens_on_no_anion": 0, "oxygens_with_two_or_more_hydrogens": 0, "quench_ps": 13.8, "structure_from_learned_potential": {"lattice_angstrom": [[11.46, 0.0, 0.0], [-5.73, 9.924, 0.0], [0.0, 0.0, 25.417]], "sites_fractional": [["Mo", 0.1911, 0.6883, 0.0579], ["Se", 0.856, 0.3541, 0.993], ["Se", 0.8576, 0.3555, 0.1231], ["Mo", 0.3567, 0.0209, 0.0581], ["Se", 0.0234, 0.6876, 0.9933], ["Se", 0.0236, 0.6877, 0.1231], ["Mo", 0.1902, 0.1888, 0.0588], ["Se", 0.8572, 0.8546, 0.9932], ["Se", 0.8559, 0.8544, 0.1233], ["Mo", 0.3568, 0.5209, 0.0579], ["Se", 0.024, 0.1882, 0.993], ["Se", 0.0227, 0.1885, 0.1236], ["Mo", 0.5233, 0.8541, 0.0579], ["Se", 0.1906, 0.5215, 0.9927], ["Se", 0.1906, 0.5217, 0.1231], ["Mo", 0.5225, 0.3551, 0.0588], ["Se", 0.1907, 0.0228, 0.9935], ["Se", 0.1901, 0.0213, 0.1236], ["Mo", 0.6897, 0.6878, 0.0581], ["Se", 0.3562, 0.354, 0.993], ["Se", 0.3561, 0.3553, 0.1238], ["Mo", 0.8574, 0.0213, 0.0581], ["Se", 0.5232, 0.6874, 0.9928], ["Se", 0.523, 0.6877, 0.1226], ["Mo", 0.6913, 0.1888, 0.0584], ["Se", 0.3572, 0.8552, 0.9926], ["Se", 0.3572, 0.8546, 0.1229], ["Mo", 0.8564, 0.5207, 0.0579], ["Se", 0.5243, 0.1896, 0.9941], ["Se", 0.524, 0.1878, 0.1229], ["Mo", 0.0233, 0.8548, 0.0584], ["Se", 0.6889, 0.5204, 0.993], ["Se", 0.6902, 0.5216, 0.1234], ["Mo", 0.0236, 0.355, 0.0578], ["Se", 0.6904, 0.0216, 0.993], ["Se", 0.6911, 0.0219, 0.1224], ["O", 0.1175, 0.6995, 0.3427], ["Ti", 0.3101, 0.8796, 0.5457], ["O", 0.5341, 0.2969, 0.5048], ["Al", 0.4535, 0.1714, 0.452], ["O", 0.6495, 0.8046, 0.3192], ["O", 0.7432, 0.0747, 0.7564], ["O", 0.577, 0.8395, 0.6807], ["O", 0.0185, 0.4236, 0.5121], ["O", 0.3561, 0.3807, 0.312], ["O", 0.0369, 0.1217, 0.7731], ["Al", 0.8804, 0.033, 0.7451], ["Al", 0.8949, 0.4911, 0.6166], ["O", 0.4206, 0.0178, 0.4973], ["Ti", 0.3793, 0.3441, 0.7063], ["Al", 0.2394, 0.274, 0.4782], ["O", 0.4024, 0.5429, 0.8638], ["O", 0.5419, 0.3843, 0.6847], ["Ti", 0.6554, 0.9465, 0.551], ["Al", 0.4607, 0.3084, 0.5643], ["O", 0.3837, 0.5256, 0.6933], ["O", 0.5958, 0.9134, 0.4874], ["Al", 0.6523, 0.939, 0.8124], ["O", 0.2776, 0.9348, 0.7987], ["O", 0.4708, 0.1926, 0.606], ["Ti", 0.6941, 0.8821, 0.3879], ["O", 0.7726, 0.8897, 0.7949], ["Al", 0.1808, 0.0648, 0.3909], ["O", 0.2843, 0.3665, 0.7782], ["Al", 0.5105, 0.8183, 0.2839], ["O", 0.159, 0.8645, 0.5202], ["Al", 0.9258, 0.4548, 0.8276], ["O", 0.3014, 0.6142, 0.7806], ["O", 0.7406, 0.3467, 0.8409], ["Al", 0.2913, 0.0264, 0.862], ["O", 0.7546, 0.7876, 0.4201], ["O", 0.4552, 0.0868, 0.8832], ["Al", 0.6586, 0.3607, 0.7808], ["Al", 0.966, 0.2481, 0.5242], ["O", 0.5125, 0.9513, 0.5803], ["O", 0.6981, 0.0846, 0.8571], ["Al", 0.2004, 0.3039, 0.5951], ["O", 0.0526, 0.1895, 0.4809], ["Ti", 0.8454, 0.1606, 0.6238], ["O", 0.2824, 0.7113, 0.5344], ["O", 0.8244, 0.4187, 0.7476], ["O", 0.5249, 0.8426, 0.2171], ["O", 0.8333, 0.8963, 0.6995], ["Al", 0.1777, 0.4425, 0.7718], ["Al", 0.9178, 0.6065, 0.733], ["Al", 0.272, 0.7254, 0.3692], ["O", 0.7891, 0.9849, 0.6124], ["O", 0.0712, 0.7326, 0.7035], ["O", 0.4118, 0.2093, 0.2389], ["Al", 0.4269, 0.3507, 0.3714], ["Ti", 0.9765, 0.6692, 0.3808], ["O", 0.1355, 0.1609, 0.2634], ["O", 0.0264, 0.2315, 0.5862], ["O", 0.8255, 0.5535, 0.6633], ["O", 0.3758, 0.8339, 0.319], ["O", 0.0716, 0.1337, 0.372], ["O", 0.5468, 0.6492, 0.7695], ["Al", 0.1992, 0.1784, 0.7907], ["O", 0.2768, 0.1401, 0.4509], ["Al", 0.4714, 0.9323, 0.4506], ["O", 0.5269, 0.8712, 0.3957], ["Ti", 0.4861, 0.0586, 0.6305], ["Al", 0.7065, 0.8246, 0.6439], ["O", 0.718, 0.2197, 0.2253], ["O", 0.8965, 0.1949, 0.3045], ["O", 0.8943, 0.3521, 0.6498], ["O", 0.0052, 0.3722, 0.7916], ["Al", 0.1507, 0.8176, 0.4556], ["O", 0.5228, 0.6107, 0.4723], ["O", 0.2318, 0.4746, 0.5953], ["O", 0.4228, 0.6296, 0.2881], ["O", 0.6106, 0.0137, 0.303], ["O", 0.2479, 0.1453, 0.8491], ["O", 0.5418, 0.8164, 0.8621], ["O", 0.2492, 0.7059, 0.8663], ["Al", 0.4972, 0.9818, 0.3522], ["O", 0.3224, 0.3656, 0.4198], ["Al", 0.2992, 0.216, 0.282], ["O", 0.921, 0.1691, 0.6907], ["O", 0.5502, 0.3206, 0.4013], ["Ti", 0.445, 0.7046, 0.7283], ["Al", 0.2919, 0.4936, 0.3227], ["O", 0.1427, 0.865, 0.879], ["Al", 0.6673, 0.6123, 0.4265], ["O", 0.5085, 0.872, 0.7688], ["Ti", 0.1782, 0.7444, 0.6527], ["O", 0.9909, 0.4797, 0.8908], ["Al", 0.6072, 0.6205, 0.5327], ["Al", 0.7367, 0.174, 0.2876], ["Al", 0.2475, 0.5232, 0.6606], ["O", 0.7546, 0.2889, 0.3385], ["O", 0.2982, 0.6914, 0.6765], ["O", 0.7953, 0.1438, 0.544], ["O", 0.2663, 0.2806, 0.6522], ["O", 0.6554, 0.5663, 0.2717], ["Al", 0.7298, 0.3912, 0.3863], ["O", 0.546, 0.4169, 0.7918], ["Al", 0.9747, 0.1634, 0.4182], ["O", 0.7821, 0.3812, 0.4541], ["O", 0.2958, 0.2787, 0.5455], ["Al", 0.5986, 0.9937, 0.7135], ["O", 0.7843, 0.4359, 0.566], ["O", 0.3005, 0.5867, 0.3837], ["Al", 0.3686, 0.5338, 0.438], ["O", 0.0708, 0.6067, 0.6101], ["O", 0.6704, 0.6685, 0.6713], ["Al", 0.4546, 0.4911, 0.8102], ["O", 0.8136, 0.6582, 0.763], ["O", 0.4915, 0.0706, 0.4063], ["O", 0.6663, 0.1107, 0.6552], ["Al", 0.1932, 0.535, 0.5357], ["O", 0.2946, 0.8129, 0.4302], ["O", 0.646, 0.7673, 0.5711], ["O", 0.8106, 0.0503, 0.4041], ["O", 0.551, 0.1786, 0.7829], ["O", 0.7131, 0.5787, 0.492], ["Al", 0.3731, 0.6734, 0.848], ["Al", 0.1651, 0.7641, 0.8271], ["Al", 0.5724, 0.6239, 0.3098], ["Al", 0.7115, 0.4253, 0.5067], ["O", 0.1162, 0.388, 0.3184], ["Al", 0.9444, 0.3474, 0.3462], ["O", 0.5382, 0.5462, 0.3742], ["Al", 0.3872, 0.0672, 0.7558], ["Al", 0.9603, 0.4514, 0.4477], ["O", 0.78, 0.5719, 0.3852], ["O", 0.0931, 0.8848, 0.4049], ["O", 0.0157, 0.6253, 0.7981], ["O", 0.0274, 0.6422, 0.4486], ["Ti", 0.9255, 0.3205, 0.7187], ["O", 0.5645, 0.4862, 0.5828], ["Al", 0.6042, 0.1732, 0.8502], ["O", 0.3131, 0.169, 0.7411], ["O", 0.4457, 0.0112, 0.7021], ["O", 0.315, 0.1593, 0.3466], ["O", 0.2555, 0.4613, 0.4911], ["O", 0.1154, 0.4288, 0.7055], ["Ti", 0.7331, 0.7457, 0.7458], ["O", 0.9779, 0.3175, 0.4133], ["Al", 0.0556, 0.2069, 0.3073], ["Al", 0.66, 0.5216, 0.6469], ["O", 0.9375, 0.485, 0.376], ["O", 0.2896, 0.9114, 0.6175], ["H", 0.3732, 0.146, 0.2105], ["H", 0.6458, 0.2393, 0.2219], ["H", 0.6405, 0.5522, 0.2345], ["H", 0.5719, 0.936, 0.2072], ["H", 0.7932, 0.1486, 0.8531], ["H", 0.5825, 0.7921, 0.8901], ["H", 0.1186, 0.8234, 0.9133], ["H", 0.0863, 0.5452, 0.8923]]}, "structure_after_r2scan": {"lattice_angstrom": [[11.46, 0.0, 0.0], [-5.73, 9.924, 0.0], [0.0, 0.0, 25.417]], "sites_fractional": [["Mo", 0.2232, 0.6996, 0.054], ["Se", 0.8856, 0.3622, 0.9901], ["Se", 0.8907, 0.3666, 0.1207], ["Mo", 0.3895, 0.0324, 0.0538], ["Se", 0.0541, 0.6968, 0.9898], ["Se", 0.056, 0.6991, 0.1195], ["Mo", 0.2229, 0.2004, 0.0538], ["Se", 0.8896, 0.8665, 0.9886], ["Se", 0.8893, 0.8653, 0.1198], ["Mo", 0.3888, 0.532, 0.0535], ["Se", 0.0552, 0.1995, 0.9886], ["Se", 0.0566, 0.1999, 0.1197], ["Mo", 0.5551, 0.8655, 0.0545], ["Se", 0.2216, 0.5322, 0.9884], ["Se", 0.2232, 0.5331, 0.1194], ["Mo", 0.5553, 0.3669, 0.0545], ["Se", 0.2238, 0.0338, 0.9888], ["Se", 0.2226, 0.0332, 0.1192], ["Mo", 0.7232, 0.6993, 0.0539], ["Se", 0.3895, 0.366, 0.9881], ["Se", 0.3882, 0.3667, 0.1196], ["Mo", 0.89, 0.0323, 0.0546], ["Se", 0.5564, 0.6999, 0.9887], ["Se", 0.5555, 0.6978, 0.1191], ["Mo", 0.7232, 0.1991, 0.0562], ["Se", 0.3896, 0.8662, 0.9884], ["Se", 0.3882, 0.8661, 0.1193], ["Mo", 0.8878, 0.5306, 0.0547], ["Se", 0.5593, 0.2012, 0.9901], ["Se", 0.5543, 0.1992, 0.1197], ["Mo", 0.0557, 0.866, 0.0541], ["Se", 0.7224, 0.5317, 0.9887], ["Se", 0.7219, 0.5328, 0.12], ["Mo", 0.0552, 0.366, 0.0542], ["Se", 0.723, 0.0332, 0.9899], ["Se", 0.7231, 0.0311, 0.1202], ["O", 0.1156, 0.6982, 0.3428], ["Ti", 0.303, 0.8758, 0.5461], ["O", 0.5279, 0.2935, 0.5054], ["Al", 0.4473, 0.1693, 0.4522], ["O", 0.6483, 0.8045, 0.3201], ["O", 0.7311, 0.0693, 0.7576], ["O", 0.565, 0.8353, 0.6823], ["O", 0.0129, 0.4214, 0.5128], ["O", 0.3531, 0.3796, 0.3127], ["O", 0.0254, 0.1179, 0.7731], ["Al", 0.8678, 0.0283, 0.7464], ["Al", 0.8843, 0.4869, 0.6175], ["O", 0.4147, 0.0155, 0.4979], ["Ti", 0.3677, 0.3398, 0.7076], ["Al", 0.2337, 0.2729, 0.4789], ["O", 0.385, 0.5349, 0.8644], ["O", 0.5304, 0.3798, 0.6857], ["Ti", 0.6476, 0.9427, 0.5523], ["Al", 0.4538, 0.3054, 0.5645], ["O", 0.3726, 0.5209, 0.6948], ["O", 0.5844, 0.9082, 0.4893], ["Al", 0.6399, 0.9344, 0.8144], ["O", 0.2637, 0.9305, 0.7994], ["O", 0.4602, 0.188, 0.6065], ["Ti", 0.6921, 0.8831, 0.3882], ["O", 0.7605, 0.8854, 0.7961], ["Al", 0.176, 0.0636, 0.3916], ["O", 0.2716, 0.3615, 0.7789], ["Al", 0.5098, 0.8184, 0.2837], ["O", 0.1523, 0.8607, 0.5205], ["Al", 0.9138, 0.4518, 0.8281], ["O", 0.2892, 0.6093, 0.7819], ["O", 0.729, 0.3438, 0.8415], ["Al", 0.274, 0.0209, 0.8645], ["O", 0.7491, 0.7872, 0.4214], ["O", 0.4398, 0.083, 0.8829], ["Al", 0.6465, 0.3562, 0.7815], ["Al", 0.9579, 0.245, 0.5249], ["O", 0.5054, 0.9486, 0.5819], ["O", 0.6832, 0.0799, 0.8584], ["Al", 0.1911, 0.2989, 0.5958], ["O", 0.0468, 0.189, 0.4818], ["Ti", 0.8361, 0.1586, 0.6247], ["O", 0.2758, 0.7075, 0.5356], ["O", 0.812, 0.4141, 0.7477], ["O", 0.5307, 0.8387, 0.2171], ["O", 0.8208, 0.8914, 0.701], ["Al", 0.1654, 0.4375, 0.7732], ["Al", 0.9062, 0.6039, 0.7336], ["Al", 0.2703, 0.7245, 0.3693], ["O", 0.7762, 0.982, 0.6149], ["O", 0.0592, 0.7309, 0.7037], ["O", 0.4162, 0.2041, 0.2447], ["Al", 0.4227, 0.3496, 0.372], ["Ti", 0.973, 0.6674, 0.3801], ["O", 0.1341, 0.1603, 0.2643], ["O", 0.0169, 0.2272, 0.5871], ["O", 0.8144, 0.55, 0.6636], ["O", 0.3749, 0.8333, 0.3195], ["O", 0.0668, 0.1326, 0.3729], ["O", 0.5337, 0.6433, 0.7708], ["Al", 0.1869, 0.1739, 0.7915], ["O", 0.2703, 0.1373, 0.452], ["Al", 0.4657, 0.9307, 0.4508], ["O", 0.5252, 0.8729, 0.3962], ["Ti", 0.4774, 0.0553, 0.6318], ["Al", 0.6944, 0.8203, 0.6456], ["O", 0.7329, 0.2273, 0.2257], ["O", 0.8937, 0.1922, 0.3073], ["O", 0.8839, 0.3482, 0.6505], ["O", 0.9922, 0.3674, 0.7919], ["Al", 0.1459, 0.816, 0.4557], ["O", 0.5178, 0.6102, 0.4736], ["O", 0.222, 0.4698, 0.5962], ["O", 0.4218, 0.6293, 0.2893], ["O", 0.6095, 0.0136, 0.3032], ["O", 0.2332, 0.1409, 0.85], ["O", 0.5285, 0.8101, 0.8629], ["O", 0.236, 0.7038, 0.8662], ["Al", 0.4953, 0.9828, 0.352], ["O", 0.3193, 0.3644, 0.421], ["Al", 0.2972, 0.2133, 0.2825], ["O", 0.9092, 0.1651, 0.6915], ["O", 0.5462, 0.3202, 0.4022], ["Ti", 0.4314, 0.7003, 0.7299], ["Al", 0.2895, 0.4927, 0.3228], ["O", 0.1224, 0.859, 0.8776], ["Al", 0.6631, 0.6117, 0.4276], ["O", 0.4964, 0.8671, 0.77], ["Ti", 0.1677, 0.7409, 0.6537], ["O", 0.9844, 0.4801, 0.8897], ["Al", 0.6009, 0.6179, 0.5337], ["Al", 0.7361, 0.1741, 0.288], ["Al", 0.2364, 0.5176, 0.6617], ["O", 0.7511, 0.2873, 0.3394], ["O", 0.2864, 0.686, 0.6779], ["O", 0.7872, 0.1403, 0.5451], ["O", 0.2532, 0.2764, 0.654], ["O", 0.6562, 0.5625, 0.2773], ["Al", 0.7254, 0.3905, 0.3863], ["O", 0.5328, 0.4113, 0.7926], ["Al", 0.9705, 0.164, 0.4187], ["O", 0.7778, 0.3796, 0.4542], ["O", 0.2888, 0.2763, 0.5465], ["Al", 0.5867, 0.9895, 0.715], ["O", 0.7768, 0.4295, 0.566], ["O", 0.2975, 0.5854, 0.3842], ["Al", 0.365, 0.5325, 0.4386], ["O", 0.0603, 0.6032, 0.6116], ["O", 0.6578, 0.664, 0.6728], ["Al", 0.442, 0.4854, 0.8119], ["O", 0.7982, 0.651, 0.7637], ["O", 0.4851, 0.0686, 0.4064], ["O", 0.6561, 0.1081, 0.6571], ["Al", 0.1878, 0.5313, 0.536], ["O", 0.2896, 0.8101, 0.4307], ["O", 0.6392, 0.7644, 0.5726], ["O", 0.8052, 0.0504, 0.408], ["O", 0.5402, 0.1743, 0.7837], ["O", 0.7063, 0.575, 0.4931], ["Al", 0.3587, 0.6679, 0.8503], ["Al", 0.1507, 0.7608, 0.8276], ["Al", 0.5705, 0.6239, 0.3113], ["Al", 0.7052, 0.4216, 0.5067], ["O", 0.1136, 0.3884, 0.3187], ["Al", 0.942, 0.3475, 0.3463], ["O", 0.5335, 0.5462, 0.3759], ["Al", 0.3754, 0.0629, 0.7575], ["Al", 0.9562, 0.4509, 0.4481], ["O", 0.7764, 0.5717, 0.3868], ["O", 0.0886, 0.8827, 0.405], ["O", 0.0032, 0.6211, 0.7974], ["O", 0.0231, 0.6403, 0.4486], ["Ti", 0.9134, 0.3167, 0.72], ["O", 0.557, 0.4829, 0.5838], ["Al", 0.5912, 0.1707, 0.8521], ["O", 0.3016, 0.1649, 0.7423], ["O", 0.434, 0.0067, 0.7034], ["O", 0.3108, 0.1592, 0.3481], ["O", 0.251, 0.4587, 0.4918], ["O", 0.1041, 0.4245, 0.7067], ["Ti", 0.7193, 0.7411, 0.7473], ["O", 0.9756, 0.3192, 0.4136], ["Al", 0.0539, 0.2069, 0.3077], ["Al", 0.6483, 0.5179, 0.6485], ["O", 0.9328, 0.4852, 0.3756], ["O", 0.2803, 0.906, 0.6178], ["H", 0.4006, 0.1773, 0.2085], ["H", 0.6609, 0.2443, 0.2174], ["H", 0.6498, 0.5463, 0.2401], ["H", 0.5802, 0.9303, 0.205], ["H", 0.7792, 0.142, 0.8591], ["H", 0.5661, 0.7947, 0.8946], ["H", 0.0904, 0.8172, 0.9117], ["H", 0.0787, 0.5496, 0.8914]]}, "definitions": "The barrier for holes is the channel's valence edge less the insulator's, and that for electrons is the insulator's conduction edge less the channel's. By our own rule, the glass's valence edge passes over one filled level for every 20 anions, which in oxides usually puts it 0.2 to 0.7 eV under the highest, and with nitrogen can put it further. Its conduction edge passes over up to as many empty levels that are spread over fewer than ten atoms.", "run_times": ["r²SCAN and HSE06 on the channel in our DFT code, 2 runs (3 to 12 atoms): 10 to 58 s each on 16 vCPUs (AMD EPYC).", "melt, quench and vibrations of the glass with PET-MAD, 6 runs (117 atoms): 1,139 to 1,204 s each on 4 vCPUs (Intel Xeon).", "r²SCAN relaxation of the glass in our DFT code, 6 runs (117 atoms): 172 to 680 s each on 16 vCPUs (AMD EPYC, Intel Xeon).", "levels of the glass in our DFT code, once with HSE06 and twice with dielectric-dependent PBE0, 6 runs (117 atoms): 210 to 465 s each on 16 vCPUs (AMD EPYC).", "melt and quench of the film with PET-MAD, 16 runs (155 atoms): 1,010 to 2,825 s each on 4 vCPUs (AMD EPYC, Intel Xeon).", "relaxation of the sheet on the film with PET-MAD and D3, 16 runs (191 atoms): 685 to 983 s each on 4 vCPUs (AMD EPYC).", "r²SCAN+rVV10 relaxation of the stack in our DFT code, 16 runs (191 atoms): 87 to 249 s each on 16 vCPUs (AMD EPYC, Intel Xeon)."]}